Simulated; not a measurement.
{"formula": "TiRhPtZn", "space_group": "I-4m2", "property": "Bader charges", "method": {"name": "r²SCAN, with Bader's analysis of the density", "program": "our DFT code", "known_error": "In our tests on over 100 crystals, our DFT code's and VASP's mean charges of an element differed by 0.01 e in the median, and by about 0.3 e at most, in perchlorates, where our DFT code's match a calculation with all the electrons."}, "notes": ["A Bader charge is not an oxidation state: in a salt it's usually smaller, and in an alloy it also counts how the atoms share the space.", "Our own script averages the atoms' charges, and gives any maximum of the density on a bond between two like atoms of a non-metal or metalloid to those atoms.", "Electrons between the atoms, as in an electride, count as an atom's unless the density has a maximum there.", "The values leave out spin–orbit coupling."], "values": {"mean_charges_e": {"Ti": 1.58, "Rh": -0.72, "Pt": -1.22, "Zn": 0.36}, "mean_basin_volumes_Å3": {"Ti": 9.0, "Rh": 17.1, "Pt": 19.9, "Zn": 11.1}}, "structure": {"cell": {"a": 4.046, "c": 6.973}, "sites": [["Ti", "2a", 0, 0, 0], ["Rh", "2c", 0, 0.5, 0.25], ["Pt", "2d", 0, 0.5, 0.75], ["Zn", "2b", 0, 0, 0.5]], "relaxed_in": "r²SCAN", "starting_structure": "a calculated one from the Alexandria database"}, "ground_state": {"method": "r²SCAN", "program": "our DFT code", "energy_above_hull_meV_per_atom": 0, "magnetic_order": "none"}, "run_times": {"this_property": ["Our DFT code, r²SCAN single point with Bader charges (4 atoms, 3,888 k-points): 34 s on 4 vCPUs (AMD EPYC)."]}}